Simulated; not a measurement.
{"title": "Infrared bands before and after a step. Further dissociation, on bare Si(100), with buckled dimers (p(2×2)): first HfCl₄ dissociates at its bond to Cl; and in this step the fragment gives Cl to the face", "sort": "further dissociation", "process": "Steps of this sort occur in chemical vapour and atomic layer deposition. These molecules and this surface are one of many combinations that were calculated for comparison, and need not be a working process.", "equation": "HfCl₃* → HfCl₂* + Cl*", "notation": "A star marks what is bound to the surface.", "surface": "bare Si(100), with buckled dimers (p(2×2)), carrying the product of HfCl₄ → HfCl₃* + Cl*. Its Hf atom is bonded to two Si of the face's own", "molecules": ["HfCl₄, hafnium tetrachloride"], "series": [{"series": "on several surfaces: first HfCl₄ dissociates at its bond to Cl; and in this step the fragment gives Cl to the face", "what_changes": "the surface", "here": "bare Si(100), with buckled dimers (p(2×2))"}, {"series": "on bare Si(100), with buckled dimers (p(2×2)): first MCl₄ dissociates at its bond to Cl; and in this step the fragment gives Cl to the face", "what_changes": "the central atom M", "here": "Hf"}, {"series": "on bare Si(100), with buckled dimers (p(2×2)): first HfL₄ dissociates at its bond to L; and in this step the fragment gives L to the face", "what_changes": "the ligand L", "here": "Cl"}, {"series": "on bare Si(100), with buckled dimers (p(2×2)): HfCl₄ loses one Cl after another, the first as it arrives from the gas", "what_changes": "the number of ligands already lost", "here": 1}], "method": {"structures": "The slab was cut from the bulk crystal, with 7 atomic layers and an H-capped back. The lowest 2 layers and their H are held. The cell has r²SCAN+rVV10's own lattice constants. The p(2×2) buckling stands in for the real face's closely related c(4×2). A learned potential (or in a few steps a rule) proposed the step's product, and r²SCAN+rVV10 in our DFT code relaxed it and the surface before the step. Lower forms may exist. The periodic cell is 10.87 by 10.87 Å at 90°, with about 10 Å of vacuum along z. For this record each method relaxed all but the 32 held atoms again, in that same cell, by our quasi-Newton optimiser on VASP's forces, to 0.015 eV/Å unless a doubt says otherwise.", "dft": "Plane-wave PAW DFT in VASP 6.6.1, with a cutoff of 520 eV, a 2×2 mesh of k-points shifted from Γ by 0.5 and 0.5 of a step, Gaussian smearing of 0.01 eV, a dipole correction, and no spin unless a note says so. A value is r²SCAN+rVV10's unless it names another method.", "vibrations": "Each method's force constants are from central differences of its forces, at ±0.03 Å, or ±0.015 Å for an H on C, N, O, F or another H. Only the atoms whose positions are listed move: the added and the reacting groups, some other groups whose bond to H the step stretches, shortens or turns, and some of the atoms that hold them. The others are held in place, and atoms that a translation of the slab relates share their constants.", "bands": "A band gathers nearby modes with one assignment, and gives their summed intensity and their mean wavenumber, weighted by the intensities of r²SCAN+rVV10's modes. Another method's modes, and those with every moving H replaced by D, are matched by overlap, and left out where that is poor. Modes under 300 cm⁻¹ aren't given, nor the slab's own, nor most that are dark because like groups move out of phase. A band's coupling is the kinetic energy that the held neighbours would have as free masses, as a share of its own. It's stated from 4%, where the band is less sure, and the band is left out from 8%, or from 30% for a ligand's own motion. Some that are given still lie among the slab's own phonons, and would mix with them.", "assignments": "Our code makes the assignments, by each bond's share of the potential energy and the bends' kinetic energies. Shares are rough for bends, and for bonds in a ring or a bridge, so a name with a share under half is unsure too. “On” lists a group's bonded neighbours, and a dash says nothing of a bond's order. Symmetric and antisymmetric compare a bridge's bonds to like atoms, and otherwise the like bonds of the atom that is named first. A force constant is the Cartesian one between the bond's two atoms, along the bond, and not a valence one.", "intensities": "An intensity is the usual double-harmonic one, per mole of cells, for only the named directions of the field. The normal one is from the slope of the whole cell's dipole, so it includes the slab's screening, and is that for a field in the vacuum. That slope is found from the forces in fields of ±0.1 V/Å. The in-plane one sums both directions, from PBEsol's Born charges by perturbation theory, with no dipole correction. These are rough on so few k-points, and what their sum misses zero by is taken off the slab's own heavy atoms. No in-plane one is given for a structure with spin, a gap under 0.5 eV or Born charges that failed our checks, where a band that looks weak may be strong for a field along the surface."}, "known_errors": ["Against 31 measured bands of groups on semiconductors, r²SCAN+rVV10's wavenumbers (with anharmonicity for stretches of H, and otherwise harmonic) are a median 0.6% off, or 12 cm⁻¹, with 12 too high. 30 are within 6%, and the worst is 7% off. Of 23 differences of 20 cm⁻¹ or more between like bands, 23 have the right sign, and their median error is 30%. That passed our marks, which were a median of 2.5%, nine in ten within 6%, four signs in five, and differences to 50%.", "Intensities weren't checked on surfaces. In 21 measured bands of 8 small gases, r²SCAN+rVV10's are a median 18% off, and lie between 0.7 and 1.6 times the measured ones, which are themselves unsure by 10 to 20%.", "On 10 structures, letting one more shell of atoms move moved the bands above 1200 cm⁻¹ by a median of under 0.1% (at most 0.9%), and moved or split the lower ones by a median 0.7% (at most 7.4%). The former's intensities of over 10 km/mol changed by a median of under 1% (at most 87%).", "On 10 structures, a cutoff of 800 eV with finer grids (or on a metal a finer k-mesh and semicore shells) moved the bands above 1200 cm⁻¹ by a median 0.4% (at most 0.9%), and moved or split the lower ones by a median 0.2% (at most 2.1%). The former's intensities of over 10 km/mol changed by a median 3% (at most 25%).", "Wavenumbers are unscaled, and are for this one structure at rest, with its periodic images moving in phase. Overtones, Fermi resonances, line widths, temperature, other conformers and sites, and coupling to groups that are held are all left out."], "before_the_step": {"moving_atoms": "HfSi₄Cl₄", "modes_given": "4 of 27", "bands": [{"assignment": "Si–Cl stretch of Cl on Si", "at": "Cl75", "modes": 1, "harmonic_per_cm": {"r²SCAN+rVV10": 528, "rev-vdW-DF2": 503, "PBEsol": 520}, "normal_intensity_km_per_mol": {"r²SCAN+rVV10": 17, "rev-vdW-DF2": 15, "PBEsol": 16}, "in_plane_intensity_km_per_mol": {"PBEsol": 37}, "bond_Å": {"r²SCAN+rVV10": 2.074, "rev-vdW-DF2": 2.095, "PBEsol": 2.078}, "force_constant_eV_per_Å2": 13.7}, {"assignment": "Hf–Cl stretch of Cl on Hf", "at": "Cl74", "modes": 1, "harmonic_per_cm": {"r²SCAN+rVV10": 392, "rev-vdW-DF2": 383, "PBEsol": 389}, "normal_intensity_km_per_mol": {"r²SCAN+rVV10": 19, "rev-vdW-DF2": 17, "PBEsol": 18}, "in_plane_intensity_km_per_mol": {"PBEsol": 18}, "bond_Å": {"r²SCAN+rVV10": 2.298, "rev-vdW-DF2": 2.306, "PBEsol": 2.292}, "force_constant_eV_per_Å2": 16.1}, {"assignment": "Hf–Cl stretch of Cl on Hf", "at": "Cl76 Cl77", "share_percent": 55, "mixed_with": "motion of the slab's own bonds (38%)", "coupling_percent": 16, "modes": 2, "harmonic_per_cm": {"r²SCAN+rVV10": 339, "rev-vdW-DF2": 327, "PBEsol": 330}, "range_per_cm": [326, 356], "normal_intensity_km_per_mol": {"r²SCAN+rVV10": 3.1, "rev-vdW-DF2": 3.0, "PBEsol": 1.3}, "in_plane_intensity_km_per_mol": {"PBEsol": 160}, "bond_Å": {"r²SCAN+rVV10": 2.358, "rev-vdW-DF2": 2.37, "PBEsol": 2.355}, "force_constant_eV_per_Å2": 11.2}], "agreement": "rev-vdW-DF2's wavenumbers lie a mean 3.5% below r²SCAN+rVV10's, and it agrees on the order of 3 of 3 pairs of bands 20 to 200 cm⁻¹ apart. PBEsol's wavenumbers lie a mean 1.6% below r²SCAN+rVV10's, and it agrees on the order of 3 of 3 pairs of bands 20 to 200 cm⁻¹ apart.", "positions_Å": "Si41 4.18 6.71 12.37; Si49 3.23 5.04 13.76; Si50 5.84 7.62 13.85; Si52 4.91 3.33 13.67; Hf73 3.62 6.97 15.66; Cl74 5.01 6.26 17.35; Cl75 5.57 2.71 15.54; Cl76 1.49 6.55 16.51; Cl77 3.31 9.30 15.35"}, "after_the_step": {"moving_atoms": "HfSi₅Cl₄", "modes_given": "4 of 30", "bands": [{"assignment": "Si–Cl stretch of Cl on Si", "at": "Cl75 Cl76", "modes": 2, "harmonic_per_cm": {"r²SCAN+rVV10": 532, "PBEsol": 510}, "range_per_cm": [524, 532], "normal_intensity_km_per_mol": {"r²SCAN+rVV10": 33, "PBEsol": 29}, "bond_Å": {"r²SCAN+rVV10": 2.074, "rev-vdW-DF2": 2.101, "PBEsol": 2.084}, "force_constant_eV_per_Å2": 13.7}, {"assignment": "antisymmetric Hf–Cl stretch of Cl on Hf", "at": "Cl74", "share_percent": 51, "mixed_with": "motion of the slab's own bonds (43%)", "coupling_percent": 6, "modes": 1, "harmonic_per_cm": {"r²SCAN+rVV10": 396, "rev-vdW-DF2": 389, "PBEsol": 395}, "normal_intensity_km_per_mol": {"r²SCAN+rVV10": 6.6, "rev-vdW-DF2": 7.2, "PBEsol": 5.4}, "bond_Å": {"r²SCAN+rVV10": 2.298, "rev-vdW-DF2": 2.304, "PBEsol": 2.289}, "force_constant_eV_per_Å2": 16.2}, {"assignment": "symmetric Hf–Cl stretch of Cl on Hf", "at": "Cl77", "modes": 1, "harmonic_per_cm": {"r²SCAN+rVV10": 378, "rev-vdW-DF2": 375, "PBEsol": 382}, "normal_intensity_km_per_mol": {"r²SCAN+rVV10": 7.2, "rev-vdW-DF2": 7.4, "PBEsol": 11}, "bond_Å": {"r²SCAN+rVV10": 2.306, "rev-vdW-DF2": 2.306, "PBEsol": 2.29}, "force_constant_eV_per_Å2": 15.4}], "agreement": "PBEsol's wavenumbers lie a mean 1.1% below r²SCAN+rVV10's, and it agrees on the order of 2 of 2 pairs of bands 20 to 200 cm⁻¹ apart. rev-vdW-DF2's wavenumbers lie a mean 1.3% below r²SCAN+rVV10's.", "positions_Å": "Si41 4.18 6.68 12.40; Si49 3.20 4.93 13.77; Si50 5.90 7.73 13.74; Si52 4.93 3.23 13.66; Si56 0.46 2.25 13.67; Hf73 4.05 6.82 15.37; Cl74 5.04 5.90 17.22; Cl75 5.50 2.59 15.54; Cl76 -0.05 2.81 15.59; Cl77 2.39 8.36 15.79"}, "notes": ["The runs after the step had spin. They started from the moments of our DFT code's search for the lowest electronic state, and r²SCAN+rVV10's held the total moment at 0 μB. No other state was tried in VASP.", "Each run's warm-up is at the atoms' fixed density, where VASP warns that the stress and forces aren't correct. Those forces aren't used."], "run_times": ["r²SCAN+rVV10 relaxation in VASP, after a rough warm-up in PBEsol, 2 runs (77 atoms): 427 to 5,040 s each on 32 vCPUs (AMD EPYC).", "r²SCAN+rVV10 force constants and dipole derivatives by finite differences in VASP, after a rough warm-up in PBEsol, 9 runs (77 atoms): 1,171 to 8,920 s each on 32 vCPUs (AMD EPYC, Intel Xeon).", "r²SCAN+rVV10 forces in two fields along the normal in VASP, after a rough warm-up in PBEsol, 2 runs (77 atoms): 730 to 2,140 s each on 32 vCPUs (AMD EPYC).", "rev-vdW-DF2 relaxation in VASP, after a rough warm-up in PBEsol, 2 runs (77 atoms): 1,326 to 1,502 s each on 16 vCPUs (AMD EPYC).", "rev-vdW-DF2 force constants and dipole derivatives by finite differences in VASP, after a rough warm-up in PBEsol, 7 runs (77 atoms): 1,145 to 13,114 s each on 16 vCPUs (AMD EPYC).", "rev-vdW-DF2 forces in two fields along the normal in VASP, after a rough warm-up in PBEsol, 2 runs (77 atoms): 563 to 2,318 s each on 16 vCPUs (AMD EPYC, Intel Xeon).", "PBEsol relaxation in VASP, after a rough warm-up in PBEsol, 2 runs (77 atoms): 610 to 1,262 s each on 16 vCPUs (AMD EPYC).", "PBEsol force constants and dipole derivatives by finite differences in VASP, after a rough warm-up in PBEsol, 7 runs (77 atoms): 525 to 8,492 s each on 16 vCPUs (AMD EPYC, Intel Xeon).", "PBEsol Born charges by perturbation theory in VASP, after a rough warm-up in PBEsol (77 atoms): 3,346 s on 16 vCPUs (AMD EPYC).", "PBEsol forces in two fields along the normal in VASP, after a rough warm-up in PBEsol, 2 runs (77 atoms): 388 to 1,587 s each on 16 vCPUs (AMD EPYC)."]}